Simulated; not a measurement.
{"formula": "GaTiTaO6", "space_group": "P4_2nm", "property": "large polarons", "method": {"name": "r²SCAN, by Fröhlich's model and Feynman's solution of it, from the band masses, the Born charges and the vibrations at Γ", "program": "dft", "known_error": "In our tests on six simple semiconductors and halides, the electrons' coupling lay within 20% of the value that follows from measurements in five (listed by Devreese, arXiv:cond-mat/0004497) and was half of it in CuCl (whose measured phonon we took from memory), and holes, edges of d or f bands and compounds of Pb, Bi or Po weren't tested."}, "notes": ["Spin–orbit coupling is left out. Where an edge is made of the levels of Ta, other than s levels, it can change that carrier's mass severalfold, and the other values change with the mass.", "Masses are in electron masses, at the polar phonons' energy from each band edge, and α is the Fröhlich coupling. The model leaves out short-range forces, which can trap a carrier whatever its α.", "The remaining notes are on the crystal's structure and ground state.", "The gap in r²SCAN is typically 20 to 30% too narrow, by our tests."], "caution": "Some of these results are doubtful; see the notes after them.", "structure": {"cell": {"a": 4.624, "c": 8.992}, "sites": [["Ga", "2a", 0, 0, 0], ["Ti", "2a", 0, 0, 0.332], ["Ta", "2a", 0, 0, 0.666], ["O", "4c", 0.1953, 0.1953, 0.1673], ["O", "4c", 0.1955, 0.1955, 0.4982], ["O", "4c", 0.199, 0.199, 0.8321]], "relaxed_in": "r²SCAN", "starting_structure": "a calculated one from the Materials Project"}, "values": {"electron_frohlich_coupling": null, "electron_polaron_binding_meV": null, "electron_polaron_mass_m_e": null, "hole_frohlich_coupling": null, "hole_polaron_binding_meV": null, "hole_polaron_mass_m_e": null, "mean_longitudinal_polar_phonon_meV": null}, "ground_state": {"method": "r²SCAN", "program": "dft", "energy_above_hull_meV_per_atom": 24, "magnetic_order": "none"}, "notes_on_the_results": {"notes": ["A vibration at Γ is imaginary, at 25i cm⁻¹, so the crystal would distort. That vibration's kinetic energy is 73% Ta and 27% Ti.", "ε∞ is 5.48. What follows is for the undistorted crystal, and leaves out any vibration that stays imaginary with the long wave's own field. By the others, 1/ε∞ − 1/ε₀, as a mean over directions, is 0.164. The longitudinal polar modes that screen most lie between 55 and 97 meV. Of all this, only ε∞ counts as a value.", "Electrons, at Γ: the conductivity mass is 1.2, and α uses ⟨√m⟩² = 1.3. Summed over the polar modes, α is 2.35, and with a mean phonon of 88 meV the length √(ħ/2mω) is 5.8 Å. That is only a few atomic spacings, so the model's values are rough, and the carrier may well trap itself and hop. The polaron is bound by 213 meV, and its mass is 2.0. With the band's anisotropy, the coupling is taken to add to the polaron's mass as α = 2.61 would in a round band. By direction and band, the masses run from about 0.64 to 2.1 or more, so one mass stands for them only roughly. None of these numbers for the electrons counts as a value, since the crystal would distort.", "Holes, at Γ: the conductivity mass is 1.8, and α uses ⟨√m⟩² = 1.8. Summed over the polar modes, α is 2.77, and with a mean phonon of 88 meV the length √(ħ/2mω) is 4.9 Å. The polaron is bound by 252 meV, and its mass is 3.2. So heavy a carrier, with so short a length, may really be a small polaron, which this model doesn't describe. None of these numbers for the holes counts as a value, since the crystal would distort."]}, "run_times": {"this_property": ["r²SCAN DFPT Γ-point phonons, permittivity and Born charges with their ground state (18 atoms, 72 k-points, further k-points of its own for the field's response): 1.8 min on 4 vCPUs (Intel Xeon 6975P-C).", "r²SCAN DFPT Γ-point phonons with their ground state (18 atoms, 294 k-points): 92 s on 16 vCPUs (AMD EPYC).", "r²SCAN single point with band energies (18 atoms, 75 k-points, bands at 49 k-points): 15 s on 4 vCPUs (AMD EPYC).", "Together these used 33 vCPU-minutes."]}}